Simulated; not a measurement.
{"series": "Responses to fields and strains: Hf0.5Zr0.5O2 with n In on cation sites and n Ta on cation sites, in a cell of 32 formula units, stress-free", "what_changes": "the number n", "about": "These values are gathered from the members' own records, and the series may have further members that aren't given here. A pair of members is compared in the methods that have both. The methods disagree on it if two put it in opposite orders, each by more than any stated margin, and it's otherwise too close to tell if one is within that margin. Signs are counted likewise. A percentage is null where the mean size is within the margin. Agreement between methods doesn't show that they're right.", "quantities": [{"quantity": "the polar phase's mean static permittivity", "methods_and_checks": ["DFT, for one domain at 0 K, from structures that the learned potential PET-MAD proposed. Each functional has its own relaxations. Against measurements, the static permittivity of stress-free cells in r²SCAN+rVV10 had errors of −31 to +145% (8 values) in HfO2 and its alloys and −11 to +27% (6 values) in ZrO2 and its alloys."], "members": [{"member": "n = 0 (Hf16Zr16O64)", "r²SCAN+rVV10": 22.9, "r²SCAN": 23.6, "PBEsol": 24.2, "LDA": 22.7, "HSE06": 22.7}, {"member": "n = 1 (Hf15Zr15InTaO64)", "r²SCAN+rVV10": 23.0, "r²SCAN": 23.8, "PBEsol": 24.4, "LDA": 22.9, "HSE06": 22.9}, {"member": "n = 2 (Hf14Zr14In2Ta2O64)", "r²SCAN+rVV10": 23.1, "r²SCAN": 23.9, "PBEsol": 24.5, "LDA": 23.0, "HSE06": 23.1}, {"member": "n = 4 (Hf12Zr12In4Ta4O64)", "r²SCAN+rVV10": 23.4, "r²SCAN": 24.4, "PBEsol": 25.0, "LDA": 23.3, "HSE06": 23.8}], "agreement": {"margin": 0.2, "all methods": {"on_each_member's_sign": {"agree": 4, "disagree": 0}, "on_each_pair's_order": {"agree": 3, "disagree": 0, "too_close_to_tell": 3}}, "r²SCAN against r²SCAN+rVV10": {"on_each_member's_sign": {"agree": 4, "disagree": 0}, "on_each_pair's_order": {"agree": 3, "disagree": 0, "too_close_to_tell": 3}, "mean_difference": 0.825, "mean_absolute_difference_as_percent_of_the_mean_size": 3.6, "mean_absolute_difference_in_changes_between_members_as_percent_of_their_mean_size": 56.2}, "PBEsol against r²SCAN+rVV10": {"on_each_member's_sign": {"agree": 4, "disagree": 0}, "on_each_pair's_order": {"agree": 3, "disagree": 0, "too_close_to_tell": 3}, "mean_difference": 1.42, "mean_absolute_difference_as_percent_of_the_mean_size": 6.2, "mean_absolute_difference_in_changes_between_members_as_percent_of_their_mean_size": 56.3}, "LDA against r²SCAN+rVV10": {"on_each_member's_sign": {"agree": 4, "disagree": 0}, "on_each_pair's_order": {"agree": 3, "disagree": 0, "too_close_to_tell": 3}, "mean_difference": -0.125, "mean_absolute_difference_as_percent_of_the_mean_size": 0.5, "mean_absolute_difference_in_changes_between_members_as_percent_of_their_mean_size": 18.8}, "HSE06 against r²SCAN+rVV10": {"on_each_member's_sign": {"agree": 4, "disagree": 0}, "on_each_pair's_order": {"agree": 3, "disagree": 0, "too_close_to_tell": 3}, "mean_difference": 0.025, "mean_absolute_difference_as_percent_of_the_mean_size": 0.8, "mean_absolute_difference_in_changes_between_members_as_percent_of_their_mean_size": 118.8}}}, {"quantity": "the polar phase's e33, in C/m²", "methods_and_checks": ["DFT, for one domain at 0 K, from structures that the learned potential PET-MAD proposed. Each functional has its own relaxations. Signs are for an axis along the polarisation, as counted from the fluorite structure. This quantity wasn't checked against measurements in HfO2 or ZrO2."], "members": [{"member": "n = 0 (Hf16Zr16O64)", "r²SCAN+rVV10": -1.52, "r²SCAN": -1.37, "PBEsol": -1.44, "LDA": -1.61, "HSE06": -1.35}, {"member": "n = 1 (Hf15Zr15InTaO64)", "r²SCAN+rVV10": -1.53, "r²SCAN": -1.41, "PBEsol": -1.45, "LDA": -1.61, "HSE06": -1.39}, {"member": "n = 2 (Hf14Zr14In2Ta2O64)", "r²SCAN+rVV10": -1.55, "r²SCAN": -1.45, "PBEsol": -1.47, "LDA": -1.62, "HSE06": -1.43}, {"member": "n = 4 (Hf12Zr12In4Ta4O64)", "r²SCAN+rVV10": -1.69, "r²SCAN": -1.66, "PBEsol": -1.62, "LDA": -1.73, "HSE06": -1.72}], "agreement": {"margin": 0.015, "all methods": {"on_each_member's_sign": {"agree": 4, "disagree": 0}, "on_each_pair's_order": {"agree": 3, "disagree": 0, "too_close_to_tell": 3}}, "r²SCAN against r²SCAN+rVV10": {"on_each_member's_sign": {"agree": 4, "disagree": 0}, "on_each_pair's_order": {"agree": 5, "disagree": 0, "too_close_to_tell": 1}, "mean_difference": 0.1, "mean_absolute_difference_as_percent_of_the_mean_size": 6.4, "mean_absolute_difference_in_changes_between_members_as_percent_of_their_mean_size": 71.7}, "PBEsol against r²SCAN+rVV10": {"on_each_member's_sign": {"agree": 4, "disagree": 0}, "on_each_pair's_order": {"agree": 5, "disagree": 0, "too_close_to_tell": 1}, "mean_difference": 0.0775, "mean_absolute_difference_as_percent_of_the_mean_size": 4.9, "mean_absolute_difference_in_changes_between_members_as_percent_of_their_mean_size": 5.7}, "LDA against r²SCAN+rVV10": {"on_each_member's_sign": {"agree": 4, "disagree": 0}, "on_each_pair's_order": {"agree": 3, "disagree": 0, "too_close_to_tell": 3}, "mean_difference": -0.07, "mean_absolute_difference_as_percent_of_the_mean_size": 4.5, "mean_absolute_difference_in_changes_between_members_as_percent_of_their_mean_size": 30.2}, "HSE06 against r²SCAN+rVV10": {"on_each_member's_sign": {"agree": 4, "disagree": 0}, "on_each_pair's_order": {"agree": 5, "disagree": 0, "too_close_to_tell": 1}, "mean_difference": 0.1, "mean_absolute_difference_as_percent_of_the_mean_size": 7.3, "mean_absolute_difference_in_changes_between_members_as_percent_of_their_mean_size": 117.0}}}, {"quantity": "the polar phase's d33 with its plane clamped, in pm/V", "methods_and_checks": ["DFT, for one domain at 0 K, from structures that the learned potential PET-MAD proposed. Each functional has its own relaxations. Signs are for an axis along the polarisation, as counted from the fluorite structure. This quantity wasn't checked against measurements in HfO2 or ZrO2."], "members": [{"member": "n = 0 (Hf16Zr16O64)", "r²SCAN+rVV10": -3.88, "r²SCAN": -3.48, "PBEsol": -3.82, "LDA": -4.16, "HSE06": -3.32}, {"member": "n = 1 (Hf15Zr15InTaO64)", "r²SCAN+rVV10": -3.97, "r²SCAN": -3.62, "PBEsol": -3.9, "LDA": -4.21, "HSE06": -3.47}, {"member": "n = 2 (Hf14Zr14In2Ta2O64)", "r²SCAN+rVV10": -4.05, "r²SCAN": -3.76, "PBEsol": -4.01, "LDA": -4.27, "HSE06": -3.63}, {"member": "n = 4 (Hf12Zr12In4Ta4O64)", "r²SCAN+rVV10": -4.54, "r²SCAN": -4.47, "PBEsol": -4.55, "LDA": -4.68, "HSE06": -4.55}], "agreement": {"margin": 0.05, "all methods": {"on_each_member's_sign": {"agree": 4, "disagree": 0}, "on_each_pair's_order": {"agree": 5, "disagree": 0, "too_close_to_tell": 1}}, "r²SCAN against r²SCAN+rVV10": {"on_each_member's_sign": {"agree": 4, "disagree": 0}, "on_each_pair's_order": {"agree": 6, "disagree": 0}, "mean_difference": 0.278, "mean_absolute_difference_as_percent_of_the_mean_size": 6.8, "mean_absolute_difference_in_changes_between_members_as_percent_of_their_mean_size": 51.0}, "PBEsol against r²SCAN+rVV10": {"on_each_member's_sign": {"agree": 4, "disagree": 0}, "on_each_pair's_order": {"agree": 6, "disagree": 0}, "mean_difference": 0.04, "mean_absolute_difference_as_percent_of_the_mean_size": 1.1, "mean_absolute_difference_in_changes_between_members_as_percent_of_their_mean_size": 12.6}, "LDA against r²SCAN+rVV10": {"on_each_member's_sign": {"agree": 4, "disagree": 0}, "on_each_pair's_order": {"agree": 5, "disagree": 0, "too_close_to_tell": 1}, "mean_difference": -0.22, "mean_absolute_difference_as_percent_of_the_mean_size": 5.4, "mean_absolute_difference_in_changes_between_members_as_percent_of_their_mean_size": 21.4}, "HSE06 against r²SCAN+rVV10": {"on_each_member's_sign": {"agree": 4, "disagree": 0}, "on_each_pair's_order": {"agree": 6, "disagree": 0}, "mean_difference": 0.368, "mean_absolute_difference_as_percent_of_the_mean_size": 9.1, "mean_absolute_difference_in_changes_between_members_as_percent_of_their_mean_size": 86.9}}}, {"quantity": "the tetragonal phase's mean static permittivity", "methods_and_checks": ["DFT, for one domain at 0 K, from structures that the learned potential PET-MAD proposed. Each functional has its own relaxations. Against measurements, the static permittivity of stress-free cells in r²SCAN+rVV10 had errors of −31 to +145% (8 values) in HfO2 and its alloys and −11 to +27% (6 values) in ZrO2 and its alloys."], "members": [{"member": "n = 0 (Hf16Zr16O64)", "r²SCAN+rVV10": 60.2, "r²SCAN": 77.3, "PBEsol": 63.4, "LDA": 46.2, "HSE06": 62.9}, {"member": "n = 1 (Hf15Zr15InTaO64)", "note": "Its own record lists a doubt. In r²SCAN+rVV10 the tetragonal cell would deform if it were wholly free, so its permittivity is only that of a held cell. The other methods weren't tested for that.", "PBEsol": 80.2, "LDA": 58.4, "HSE06": 74.2}, {"member": "n = 2 (Hf14Zr14In2Ta2O64)", "r²SCAN+rVV10": 63.6, "r²SCAN": 72.9, "PBEsol": 70.4, "LDA": 55.1, "HSE06": 67.5}, {"member": "n = 4 (Hf12Zr12In4Ta4O64)", "note": "In every method the tetragonal cell has distorted with the cell's own period, and only 54 to 75% of the Hf and Zr that could have eight bonds keep them. That can halve its permittivity. The tetragonal phase's ions don't respond linearly to fields of ±1 MV/cm in r²SCAN+rVV10, so its linear values may hold only for much smaller ones.", "r²SCAN+rVV10": 59.9, "r²SCAN": 54.4, "PBEsol": 65.9, "LDA": 46.9}]}, {"quantity": "the monoclinic phase's mean static permittivity", "methods_and_checks": ["DFT, for one domain at 0 K, from structures that the learned potential PET-MAD proposed. Each functional has its own relaxations. Against measurements, the static permittivity of stress-free cells in r²SCAN+rVV10 had errors of −31 to +145% (8 values) in HfO2 and its alloys and −11 to +27% (6 values) in ZrO2 and its alloys."], "members": [{"member": "n = 0 (Hf16Zr16O64)", "r²SCAN+rVV10": 18.5, "r²SCAN": 18.8, "PBEsol": 19.4, "LDA": 18.5, "HSE06": 18.1}, {"member": "n = 1 (Hf15Zr15InTaO64)", "r²SCAN+rVV10": 18.7, "r²SCAN": 19.0, "PBEsol": 19.6, "LDA": 18.7, "HSE06": 18.3}, {"member": "n = 2 (Hf14Zr14In2Ta2O64)", "r²SCAN+rVV10": 18.9, "r²SCAN": 19.3, "PBEsol": 19.9, "LDA": 18.9, "HSE06": 18.6}, {"member": "n = 4 (Hf12Zr12In4Ta4O64)", "r²SCAN+rVV10": 19.2, "r²SCAN": 19.6, "PBEsol": 20.2, "LDA": 19.2, "HSE06": 19.0}], "agreement": {"margin": 0.2, "all methods": {"on_each_member's_sign": {"agree": 4, "disagree": 0}, "on_each_pair's_order": {"agree": 4, "disagree": 0, "too_close_to_tell": 2}}, "r²SCAN against r²SCAN+rVV10": {"on_each_member's_sign": {"agree": 4, "disagree": 0}, "on_each_pair's_order": {"agree": 4, "disagree": 0, "too_close_to_tell": 2}, "mean_difference": 0.35, "mean_absolute_difference_as_percent_of_the_mean_size": 1.9, "mean_absolute_difference_in_changes_between_members_as_percent_of_their_mean_size": 17.4}, "PBEsol against r²SCAN+rVV10": {"on_each_member's_sign": {"agree": 4, "disagree": 0}, "on_each_pair's_order": {"agree": 4, "disagree": 0, "too_close_to_tell": 2}, "mean_difference": 0.95, "mean_absolute_difference_as_percent_of_the_mean_size": 5.0, "mean_absolute_difference_in_changes_between_members_as_percent_of_their_mean_size": 17.4}, "LDA against r²SCAN+rVV10": {"on_each_member's_sign": {"agree": 4, "disagree": 0}, "on_each_pair's_order": {"agree": 4, "disagree": 0, "too_close_to_tell": 2}, "mean_difference": 0.0, "mean_absolute_difference_as_percent_of_the_mean_size": 0.0, "mean_absolute_difference_in_changes_between_members_as_percent_of_their_mean_size": 0.0}, "HSE06 against r²SCAN+rVV10": {"on_each_member's_sign": {"agree": 4, "disagree": 0}, "on_each_pair's_order": {"agree": 4, "disagree": 0, "too_close_to_tell": 2}, "mean_difference": -0.325, "mean_absolute_difference_as_percent_of_the_mean_size": 1.7, "mean_absolute_difference_in_changes_between_members_as_percent_of_their_mean_size": 30.4}}}]}